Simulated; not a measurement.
{"formula": "Mg3WO6", "space_group": "R-3", "property": "point defect", "of": {"defect": "O vacancy", "site": ["O", "18f", 0.0248, 0.1979, 0.3974]}, "method": {"name": "DD-RSH-CAM supercell at one k-point, with the atoms held where r²SCAN left them after a search in PBEsol, and corrected for its size, with a higher spin's energy counted from its closed shell's by a second code", "program": "VASP 6.6.1, with our DFT code for the band gap and the permittivities, our DFT code for the energy of a higher spin against its closed shell, and pydefect 0.10.1 for the correction", "known_error": "Seven anion vacancies' levels were 0.2 eV from measured ones on average. None of those checks against measurement had a state whose energy was counted from its closed shell's by a second code, as one is here."}, "notes": ["The remaining notes are on the crystal's structure and ground state.", "In a wide-gap oxide of Ti, V, Nb, Ta, Mo or W, the gap in r²SCAN is typically 0 to 15% below the measured edge of absorption, by our tests.", "With spin–orbit coupling a gap in r²SCAN is usually too narrow, so it needn't be nearer the real one than the gap without."], "caution": "Some of these results are doubtful; see the notes after them.", "values": {"host_band_gap_eV": 6.33, "stable_charges": [2, 1, 0], "further_charges_may_be_stable": true, "transition_levels": [{"charges": "+2/+1", "above_valence_band_eV": 4.74, "below_conduction_band_eV": 1.59}, {"charges": "+1/0", "above_valence_band_eV": 5.3, "below_conduction_band_eV": 1.04}]}, "structure": {"cell": {"a": 8.619, "c": 10.155}, "sites": [["Mg", "18f", 0.0423, 0.2698, 0.2075], ["W", "3a", 0, 0, 0], ["W", "3b", 0, 0, 0.5], ["O", "18f", 0.0211, 0.1862, 0.8859], ["O", "18f", 0.0248, 0.1979, 0.3974]], "relaxed_in": "r²SCAN", "starting_structure": "a calculated one from the Alexandria database"}, "ground_state": {"method": "r²SCAN", "program": "our DFT code", "energy_above_hull_meV_per_atom": 33, "magnetic_order": "none"}, "notes_on_the_results": {"notes": ["Charges from +2 to 0 were calculated, in a supercell of 80 atoms whose images lie 10.2 Å apart. There, at one mean-value k-point, away from Γ, VASP relaxed seven defect structures with PBEsol, and then, with r²SCAN, the best at each charge that the defect held. A relaxation stops, often at its first step in the second functional, once it is predicted to gain under 4 meV more in the first or 8 meV in the second, and that gain is counted. One that runs out of steps may have up to 50 meV left. The size correction (after Kumagai and Oba) uses a static permittivity of 15 to 22 by axis. Of two sites it is on the one that is lowest at a charge of +2, by 0.42 eV in PBEsol. Its other charges were started only there, and on another site its levels may differ.", "VASP then ran DD-RSH-CAM on three of the defect's structures and on the perfect cell, with the atoms held. Those are the states that were stable in r²SCAN or might become so, and the hybrid hasn't tested any other charge. The valence-band top is the perfect cell's highest level, moved by r²SCAN's step from its k-point to the true top, and the gap of 6.3 eV is DD-RSH-CAM's by our DFT code. These values leave out spin–orbit coupling, which narrows the ground state's gap by 0.10 eV. DD-RSH-CAM's share of exact exchange falls from 100% at short range to 26% at long range, which is the inverse of the crystal's electronic permittivity, and is half way between at 0.3 Å. Where a band edge is made of d levels whose shell isn't full, DD-RSH-CAM's gap can be far too wide: by 1 to 3 eV in the monoxides from MnO to NiO (Liu et al., 2020, J. Phys.: Condens. Matter 32, 015502). In our tests it is 0.7 eV too wide in TiO₂, whose shell is empty, and in LiCoO₂, whose cobalt has no moment, it is 6.5 eV where HSE06 gives 4.2.", "As the Fermi level rises through the gap, the defect's charge goes from +2 to +1, then 0. (+2/+1) lies 4.74 eV above the valence-band top and 1.59 eV below the conduction-band bottom. (+1/0) lies 5.30 eV above the valence-band top and 1.04 eV below the conduction-band bottom. No negative state was found to be stable in the gap.", "Counting from the valence-band top, the study from r²SCAN's energies, in HSE06's gap of 4.8 eV, has (+2/+1) at 3.79 eV; (+1/0) at 4.16 eV. That puts (+2/+1) 1.02 eV and (+1/0) 0.65 eV below HSE06's conduction-band bottom.", "At a charge of +2, its nearest W (at first 1.92 Å away) moves about 0.2 Å outwards, and its 3 nearest Mg (at first 2.01 to 2.22 Å away) move about 0.25 Å outwards. At a charge of +1, with one unpaired electron and 75% of the atoms' spin on one W, its nearest W (at first 1.92 Å away) moves about 0.2 Å outwards, and its 3 nearest Mg (at first 2.01 to 2.22 Å away) move about 0.2 Å outwards. At a charge of 0, with two unpaired electrons and 59% of the atoms' spin on one W, its nearest W (at first 1.92 Å away) moves by under 0.05 Å on average, and its 3 nearest Mg (at first 2.01 to 2.22 Å away) move about 0.15 Å outwards.", "Where a closed shell's last filled and first empty orbitals lay close in energy and were at least partly localised, our DFT code relaxed it in r²SCAN both without spin and as a triplet. For the charge of 0, where they lay 0.59 eV apart, the triplet lies 0.15 eV higher than the closed shell. So the spin at 0 is unsure in r²SCAN. Our DFT code then ran DD-RSH-CAM on both spins, each held at its own structure in r²SCAN. The higher spin's energy is VASP's for the closed shell plus our DFT code's difference, and its atoms' spins are our DFT code's, by Hirshfeld's partition. In DD-RSH-CAM the triplet at 0 is 0.01 eV lower than the closed shell, and takes its place. That is too near for DD-RSH-CAM to settle the spin. No state with opposed spins and no net moment was sought.", "At a charge of +1, DD-RSH-CAM leaves a force of 1.3 eV/Å, net of any in the perfect cell, on an atom, so that state might gain up to some tenths of an eV by relaxing.", "No run was made at a negative charge, since the search stops where PBEsol shows no level of the defect's own for more electrons, so such a state isn't ruled out.", "Each charge's spin was chosen at a k-point that splits degenerate levels, and in PBEsol unless another came close there or a triplet was run as above, so a higher one may be the true one."]}, "run_times": {"this_property": ["Our DFT code, r²SCAN DFPT permittivity and Born charges with their ground state (20 atoms, 54 k-points, further k-points of its own for the field's response): 14 s on 16 vCPUs (AMD EPYC).", "Our DFT code, RPA@r²SCAN dielectric matrix at one q-point with its ground state (20 atoms, 4 k-points, 908 empty bands, 150 eV screening cutoff): 18 s on 16 vCPUs (AMD EPYC).", "Our DFT code, DD-RSH-CAM single point (20 atoms, 3×3×3 k-mesh): 27 s on 16 vCPUs (AMD EPYC).", "Our DFT code, DD-RSH-CAM's screened stand-in single point with band energies (20 atoms, 3×3×3 k-mesh, bands at 5 k-points): 68 s on 16 vCPUs (AMD EPYC).", "Our DFT code, r²SCAN single point (20 atoms, 54 k-points): 12 s on 4 vCPUs (AMD EPYC).", "Our DFT code, HSE06 single point with band energies (20 atoms, 3×3×3 k-mesh, bands at 5 k-points): 60 s on 16 vCPUs (AMD EPYC).", "Our DFT code, r²SCAN single point with band energies (20 atoms, 108 k-points, bands at 4 k-points): 12 s on 4 vCPUs (AMD EPYC).", "Our DFT code, r²SCAN DFPT Γ-point phonons, permittivity and Born charges with their ground state (20 atoms, 54 k-points, further k-points of its own for the field's response): 34 s on 16 vCPUs (AMD EPYC).", "pydefect, finite-size charge corrections, 9 runs: 2 to 3 s each on 4 vCPUs, summing to 21 s.", "Our DFT code, r²SCAN relaxation of a supercell's atoms, to compare its spins, 2 runs (79 atoms, 1 k-point): 50 s (2 steps) and 6.0 min (spin-polarised, 8 steps) on 4 vCPUs (Intel Xeon).", "Our DFT code, DD-RSH-CAM single point of a supercell, to compare its spins, 2 runs (79 atoms, 1 k-point): 7.5 min (spin-polarised) and 11 min on 4 vCPUs (Intel Xeon).", "Its runs, timed or not, include those on the perfect crystal, and the semilocal search for the defect's structures."]}}